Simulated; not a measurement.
{"formula": "Sr2BiOsO6", "space_group": "C2/m", "property": "electric field gradients and quadrupole couplings", "method": {"name": "r²SCAN", "program": "dft", "known_error": "These runs use the DFT code's usual PAW data, as the ground state did."}, "notes": ["Spin–orbit coupling is left out, which can move the gradients at and beside Bi and Os. In our tests it moved some heavy elements' by next to nothing, and Bi's in Bi₂Se₃ by over half.", "We haven't compared a gradient at Os with measurement, so the known error doesn't cover it.", "The gradients are those of the magnetic state, whose order, uneven filling of the orbitals or slight distortion can give a site a gradient or an asymmetry that the structure's symmetry forbids. Where it makes a site's atoms differ, the largest is given. An NQR line leaves out the hyperfine field of that order, which would split it.", "The gradient at Os depends on how its open d shell is filled, which spin–orbit coupling, left out here, can change. In our tests on four salts of Fe with nearly degenerate d orbitals, the splittings were mostly 1.6 to 3 times too large.", "The remaining notes are on the crystal's structure and ground state.", "With spin–orbit coupling a gap in r²SCAN is usually too narrow, so it needn't be nearer the real one than the gap without.", "The magnetic orders were compared without spin–orbit coupling, which is strong on Os, and can change which is lowest.", "r²SCAN can choose the wrong magnetic order, or give one to a crystal that really has none."], "caution": "The crystal's structure or ground state is in some doubt; see the notes after the results.", "structure": {"cell": {"a": 10.041, "b": 5.844, "c": 5.959, "beta": 124.22}, "sites": [["Sr", "4i", 0.2446, 0, 0.7287], ["Bi", "2a", 0, 0, 0], ["Os", "2d", 0, 0.5, 0.5], ["O", "4i", 0.275, 0, 0.1768], ["O", "8j", 0.0569, 0.2646, 0.3312]], "relaxed_in": "r²SCAN", "starting_structure": "a calculated one, made by putting other elements into a structure from the Materials Project or the Crystallography Open Database and relaxing it with the learned potential PET-OMat"}, "values": {"sites": {"Sr": {"Vzz_1e21_V_per_m2": -5.13, "asymmetry": 0.7, "isotope": "87Sr", "quadrupole_coupling_size_MHz": 37.8, "highest_NQR_line_MHz": 6.04}, "Bi": {"Vzz_1e21_V_per_m2": -1.32, "asymmetry": 0.69, "Vzz_axis": "along b", "isotope": "209Bi", "quadrupole_coupling_size_MHz": 13.5, "highest_NQR_line_MHz": 2.16}, "Os": {"Vzz_1e21_V_per_m2": -2.28, "asymmetry": 0.2, "isotope": "189Os", "quadrupole_coupling_size_MHz": 47.5, "highest_NQR_line_MHz": 23.9}, "O1": {"Vzz_1e21_V_per_m2": 7.44, "asymmetry": 0.12, "isotope": "17O", "quadrupole_coupling_size_MHz": 4.6, "highest_NQR_line_MHz": 1.38}, "O2": {"Vzz_1e21_V_per_m2": 7.2, "asymmetry": 0.03, "isotope": "17O", "quadrupole_coupling_size_MHz": 4.46, "highest_NQR_line_MHz": 1.34}}}, "ground_state": {"method": "r²SCAN", "program": "dft", "energy_above_hull_meV_per_atom": 29, "magnetic_order": "antiferromagnetic"}, "notes_on_the_results": {"notes": ["The gradients are for atoms at rest. Vzz is the tensor's principal value of largest size. A coupling is the size of eQVzz/h, for the isotope's tabulated quadrupole moment Q (Stone, IAEA, INDC(NDS)-0833, 2021, and for Bi arXiv:2503.19488). A site's number counts its element's sites in the structure's order.", "By Löwdin's projections in the DFT code, Bi's p orbital along the axis of Vzz holds 0.54 electrons, and the two across it 0.52 each on average. These counts move charge from anions to cations, so they compare only between sites with like neighbours, and to about 0.03 electron. In our tests an imbalance of under 0.2 electron followed the gradient poorly.", "The remaining notes are on the crystal's structure and ground state.", "Without a U, the gap in r²SCAN of a compound with moments on an open d shell can be several times too narrow."]}, "run_times": {"this_property": ["r²SCAN single point with electric field gradients (20 atoms, 150 k-points, spin-polarised): 75 s on 4 vCPUs (Intel Xeon).", "r²SCAN single point (20 atoms, 150 k-points, spin-polarised): 17 s on 16 vCPUs (AMD EPYC).", "Together these used 9.5 vCPU-minutes."]}}